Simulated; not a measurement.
{"formula": "Ca5Te4S", "space_group": "Immm", "property": "Seebeck coefficient against doping and temperature", "of": {"carriers": "electrons"}, "method": {"name": "Boltzmann equation at a constant relaxation time, on HSE06's bands with spin–orbit coupling, as our own script fitted them to its levels and r²SCAN's", "program": "The DFT code and BoltzTraP2 26.3.1", "known_error": "In our only tests with gaps over 1 eV in r²SCAN, on three oxides and TiCoSb, whose gaps reach 2.2 eV, it fell short of all 14 measured coefficients, typically by a third. Our checks add no k-points between the lines that a note describes, so a value can occasionally be off by several times what they show, above all where many bands cross near an edge, as in a supercell."}, "notes": ["Each mass is that of one parabolic band with as many electrons and the same conductivity or Seebeck coefficient.", "The values without an axis are for grains of all orientations side by side.", "While one sign of carrier conducts, the coefficient depends on how the relaxation time changes with energy, and not on its length. The second set of values has scattering in proportion to the density of states, which in doped crystals missed measurements by more, nearly always falling short, and sometimes had the wrong sign.", "The highest power factor is sought among the dopings of 10¹⁷ to 10²¹ per cm³ that give the coefficient the carriers' own sign, and leave the Fermi level within 0.5 eV of the gap.", "Doping only moves the Fermi level in the static crystal's bands, which is crude at 10²¹ per cm³. Phonon drag and polarons are left out, and whether the crystal can be so doped or so heated isn't calculated.", "The remaining notes are on the crystal's structure and ground state.", "The gap in r²SCAN+rVV10 is typically 20 to 30% too narrow, by our tests.", "With spin–orbit coupling a gap in r²SCAN+rVV10 is usually too narrow, so it needn't be nearer the real one than the gap without."], "structure": {"cell": {"a": 4.369, "b": 6.245, "c": 22.054}, "sites": [["Ca", "2a", 0, 0, 0], ["Ca", "4i", 0, 0, 0.2027], ["Ca", "4i", 0, 0, 0.4117], ["Te", "4j", 0.5, 0, 0.0993], ["Te", "4j", 0.5, 0, 0.3052], ["S", "2d", 0.5, 0, 0.5]], "relaxed_in": "r²SCAN+rVV10", "starting_structure": "a calculated one from the Alexandria database"}, "values": {"net_doping_per_cm3": [1e+18, 1e+19, 1e+20, 1e+21], "seebeck_coefficient_microvolt_per_K": {"300 K": [-485, -290, -113, -29], "600 K": [-570, -373, -184, -58], "900 K": [-623, -426, -233, -83]}, "seebeck_coefficient_with_scattering_by_density_of_states_microvolt_per_K": {"300 K": [-439, -248, -91, -15], "600 K": [-530, -333, -148, -31], "900 K": [-578, -380, -189, -47]}, "seebeck_coefficient_by_axis_microvolt_per_K": {"a": {"300 K": [-493, -297, -117, -28], "600 K": [-574, -376, -186, -56], "900 K": [-624, -426, -233, -81]}, "b": {"300 K": [-481, -286, -110, -28], "600 K": [-565, -367, -178, -56], "900 K": [-617, -419, -227, -82]}, "c": {"300 K": [-480, -285, -112, -32], "600 K": [-573, -376, -190, -62], "900 K": [-631, -434, -243, -85]}}, "conductivity_over_relaxation_time_1e18_per_ohm_m_s": {"300 K": [0.071, 0.71, 6.8, 61], "600 K": [0.068, 0.68, 6.6, 61], "900 K": [0.066, 0.66, 6.5, 60]}, "conductivity_over_relaxation_time_by_axis_1e18_per_ohm_m_s": {"a": {"300 K": [0.072, 0.72, 7.3, 65], "600 K": [0.072, 0.72, 7.2, 64], "900 K": [0.07, 0.7, 7.0, 63]}, "b": {"300 K": [0.088, 0.87, 8.1, 65], "600 K": [0.08, 0.8, 7.7, 65], "900 K": [0.076, 0.75, 7.4, 64]}, "c": {"300 K": [0.054, 0.54, 5.0, 54], "600 K": [0.051, 0.51, 5.0, 54], "900 K": [0.051, 0.51, 5.1, 52]}}, "undoped_seebeck_coefficient_microvolt_per_K": {"900 K": -263}, "undoped_seebeck_coefficient_with_scattering_by_density_of_states_microvolt_per_K": {"900 K": 236}, "undoped_seebeck_coefficient_by_axis_microvolt_per_K": {"a": {"900 K": 7}, "b": {"900 K": -432}, "c": {"900 K": -528}}, "undoped_conductivity_over_relaxation_time_1e18_per_ohm_m_s": {"900 K": 2.3e-05}, "undoped_conductivity_over_relaxation_time_by_axis_1e18_per_ohm_m_s": {"a": {"900 K": 2.9e-05}, "b": {"900 K": 2.3e-05}, "c": {"900 K": 1.5e-05}}, "undoped_carriers_of_each_sign_per_cm3": {"900 K": 200000000000000.0}, "fermi_level_above_the_conduction_band_bottom_eV": {"300 K": [-0.08, -0.02, 0.07, 0.38], "600 K": [-0.22, -0.09, 0.05, 0.37], "900 K": [-0.37, -0.19, 0.01, 0.36]}, "conductivity_mass_in_electron_masses": {"300 K": [0.4, 0.4, 0.42, 0.46], "600 K": [0.42, 0.42, 0.43, 0.46], "900 K": [0.43, 0.43, 0.44, 0.47]}, "seebeck_mass_in_electron_masses": {"300 K": [0.94, 0.94, 0.9, 0.98], "600 K": [0.91, 0.91, 0.9, 0.98], "900 K": [0.91, 0.91, 0.91, 0.96]}, "highest_power_factor_over_relaxation_time_1e10_W_per_m_K2_s": {"300 K": 9.1, "600 K": 24, "900 K": 45}, "doping_at_that_power_factor_per_cm3": {"300 K": 6e+19, "600 K": 2e+20, "900 K": 5e+20}, "seebeck_coefficient_at_that_power_factor_microvolt_per_K": {"300 K": -150, "600 K": -128, "900 K": -124}, "gap_of_these_bands_eV": 2.0}, "ground_state": {"method": "r²SCAN+rVV10", "program": "dft", "energy_above_hull_meV_per_atom": 41, "magnetic_order": "none"}, "notes_on_the_results": {"notes": ["The bands are r²SCAN's, corrected by a fit to HSE06's own levels at 36 k-points. Near the edges the fit misses a point that is left out of it by about 2 meV, on average.", "The bands have a gap of 2.00 eV, against a gap of 1.63 eV in r²SCAN with spin–orbit coupling.", "Within 0.3 eV of their bottom, the conduction bands have minima at the zone-boundary point k = (0.5, 0, 0.5) (2 valleys), at the zone-boundary point k = (0, 0, 1) (one valley, 0.01 eV higher) and at a point near k = (0.43, 0, 0) (2 valleys, 0.17 eV higher). Here k is in the reciprocal axes of the conventional cell. Valleys with a barrier of under 15 meV between them count as one. Where two bands cross, the interpolation can make the crossing look like a valley.", "The sums count the calculated bands' states within 1.2 eV of the band edges, with BoltzTraP2's limit on the Fermi function's argument (fd._FD_XMAX) set to 60. For the second set, our script finds the mean squared velocity at each energy in bins of 0.005 meV, on up to eight randomly shifted k-meshes.", "BoltzTraP2 interpolated the bands from 660 k-points that symmetry leaves distinct, and misses further points near the edges by about 1 meV. The crystal's lattice planes lie up to 11.0 Å apart, so each k-point near a band edge was put on a line of 16 across the zone, at right angles to those planes. As a check, the sums were repeated with lines of half as many, and with a Fourier series that is smoother from one line to the next, each time with other random shifts. That changes the given tables of Seebeck coefficients and conductivities by 1% or less, with a coefficient's size taken as at least 86 μV/K and at most 500.", "The undoped values hang on the gap, and the coefficient above all on the assumption that electrons and holes have the same relaxation time. At 900 K the two sets disagree even in its sign, so the bands alone don't settle it. At 900 K they hold only for a perfect crystal, since a real one's defects can outnumber so few carriers. At 300 and 600 K so few carriers cross the gap that they aren't given."]}, "run_times": {"this_property": ["r²SCAN single point, 2 runs (10 atoms): 8 s (36 k-points) and 21 s (120 k-points) on 4 vCPUs (AMD EPYC).", "r²SCAN single point with band energies, 2 runs (10 atoms, 36 k-points): 10 s (bands at 13 k-points) and 18 s (bands at 62 k-points) on 4 vCPUs (AMD EPYC).", "r²SCAN+SOC single point with band energies, 4 runs (10 atoms, 36 k-points): from 13 s (bands at 6 k-points) to 1.8 min (bands at 119 k-points) on 16 vCPUs (Intel Xeon), summing to 3.3 min.", "Gaussian-process model of a hybrid's correction to the bands, 3 runs: 1 to 2 s each on 4 vCPUs (AMD EPYC), summing to 4 s.", "HSE06+SOC single point with band energies, 2 runs (10 atoms, 15 k-points, light settings): 2.5 min (bands at 18 k-points) and 3.2 min (bands at 12 k-points) on 16 vCPUs (Intel Xeon).", "r²SCAN+SOC single point with band energies, 4 runs (10 atoms, 36 k-points, bands at 112 k-points): 40 s to 1.7 min each on 16 vCPUs (Intel Xeon), summing to 3.8 min.", "BoltzTraP2, band interpolation and Boltzmann transport, 3 runs (10 atoms, 9 bands): from 10 s (354 irreducible k-points) to 15 s (660 irreducible k-points) on 4 vCPUs (AMD EPYC), summing to 36 s.", "BoltzTraP2, band interpolation and search for valleys (10 atoms, 9 bands, 218 irreducible k-points): 4 s on 4 vCPUs (AMD EPYC).", "Together these used 3.5 vCPU-hours."]}}